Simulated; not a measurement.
{"material": "amorphous Si₅₄K₃₀P₁₆ oxide", "nominal_atomic_percent": {"K": 11.41, "O": 61.98, "P": 6.08, "Si": 20.53}, "how_its_cells_were_made": "The learned potential PET-MAD-S 1.6 cooled 6 melts of about 101 atoms (starting temperature 3800 to 4400 K) at 83 to 96 K/ps, with its pressure corrected to DFT's, to 45% of their starting temperature, and then to 300 K in a few ps. VASP, in r²SCAN+rVV10 without spin, then relaxed each glass's atoms and volume at 0 K. Springs kept the hot anions from pairing. So fast a quench leaves more disorder than a real glass has, and the composition may really crystallise or unmix.", "cell": "Number 1 of 6. One cell's values scatter about the glass's.", "atoms_in_the_cell": {"K": 12, "O": 63, "P": 6, "Si": 21}, "structure": {"method": "A learned potential's quench, last relaxed in r²SCAN+rVV10 by our DFT code.", "cubic_cell_side_angstrom": 11.742, "positions_angstrom": {"K": [[4.1, 5.78, 3.95], [1.72, 10.16, 10.72], [8.39, 3.37, 9.22], [5.88, 7.75, 11.22], [6.88, 10.49, 4.73], [6.08, 10.88, 8.57], [0.16, 5.06, 1.86], [3.67, 1.91, 2.02], [1.45, 3.54, 5.23], [6.08, 7.27, 6.36], [3.21, 10.32, 5.99], [1.35, 2.2, 9.98]], "O": [[2.76, 8.03, 2.69], [6.66, 2.16, 1.52], [2.75, 7.53, 9.7], [7.39, 1.15, 9.72], [0.31, 6.88, 10.36], [8.71, 10.61, 10.09], [6.9, 6.04, 4.11], [7.74, 5.96, 8.12], [8.26, 1.37, 5.95], [9.63, 7.44, 7.28], [9.85, 1.21, 10.87], [3.14, 7.67, 7.2], [0.64, 7.94, 6.56], [10.06, 5.75, 9.04], [3.15, 9.76, 8.6], [5.67, 10.43, 11.23], [0.86, 9.75, 1.68], [8.08, 0.4, 2.96], [7.99, 0.09, 0.45], [3.93, 3.19, 11.16], [5.06, 8.09, 8.76], [3.53, 1.85, 4.71], [10.71, 9.98, 11.71], [1.4, 5.94, 8.09], [10.19, 9.11, 5.48], [5.9, 6.65, 1.83], [2.07, 5.02, 10.52], [9.66, 5.04, 6.72], [4.54, 2.45, 6.95], [3.55, 11.41, 0.55], [2.01, 5.95, 5.42], [10.47, 0.46, 7.02], [10.18, 10.57, 2.52], [11.58, 3.0, 0.11], [0.46, 10.54, 6.37], [8.41, 6.73, 2.22], [10.58, 8.07, 1.77], [8.39, 3.67, 4.8], [6.0, 2.31, 4.85], [5.72, 11.53, 1.83], [10.31, 1.36, 1.8], [4.78, 5.09, 6.62], [0.74, 9.14, 4.17], [7.27, 4.57, 2.1], [5.1, 0.23, 5.96], [0.42, 11.51, 8.73], [10.54, 2.78, 5.93], [2.75, 4.62, 1.43], [2.99, 10.32, 3.29], [10.36, 9.9, 7.9], [9.87, 8.24, 9.89], [4.72, 9.34, 1.49], [4.55, 5.47, 11.1], [10.84, 4.8, 4.22], [6.93, 3.41, 7.01], [8.5, 8.62, 0.28], [9.81, 6.34, 11.68], [5.41, 3.88, 9.0], [10.28, 0.64, 4.37], [7.85, 9.45, 6.86], [8.93, 3.2, 0.55], [6.65, 3.89, 11.3], [5.0, 8.75, 4.21]], "P": [[3.61, 8.33, 8.57], [4.86, 10.71, 0.7], [11.35, 11.05, 7.59], [9.15, 6.06, 7.75], [4.72, 1.64, 5.6], [7.0, 6.05, 2.63]], "Si": [[5.36, 3.87, 7.36], [9.32, 9.02, 6.89], [1.82, 6.77, 6.71], [9.88, 4.19, 5.27], [1.76, 9.3, 2.96], [5.21, 4.06, 10.56], [11.0, 9.62, 1.52], [0.06, 9.08, 5.61], [10.46, 6.78, 10.25], [1.66, 6.3, 9.64], [3.2, 4.65, 11.68], [9.4, 9.43, 10.89], [9.72, 0.34, 2.87], [7.4, 3.48, 0.94], [7.38, 2.73, 5.63], [4.1, 9.04, 2.99], [9.26, 7.4, 1.08], [8.41, 0.41, 10.63], [10.26, 2.22, 0.37], [7.11, 0.61, 1.66], [9.87, 1.32, 5.78]]}}, "density": {"method": "The volume that VASP's r²SCAN+rVV10 gave after the learned potential's quench.", "known_error": "It was 4% from the measured density (root mean square) in 45 oxide glasses and dense films.", "g_per_cm3": 2.31}, "thermal_conductivity": {"method": "Calculated by the harmonic theory of Allen and Feldman, in r²SCAN+rVV10 without spin, by our plane-wave PAW DFT code. That relaxed the cell's atoms again at its volume, to 0.003 eV/Å, and found its force constants by perturbation theory, at 500 eV and Γ. They were interpolated to 4×4×4 wavevectors, with the long-ranged forces of the Born charges. A mode's diffusivity sums its couplings to the others by the heat flux, and we gave that sum's delta function a Gaussian's standard deviation of 1.3 meV, which is four spacings of the lower half of the modes. The modes have Bose–Einstein statistics, and the structure is frozen at every temperature. Anharmonicity, the long free paths of sound waves, any electrons' heat and a film's interfaces are left out.", "known_error": "It usually reads low, and it failed its check on films. For about 55 bulk oxide glasses at room temperature, it gave a median 0.8 of the measured value, and 0.65 to 1.1 for eight in ten. About a quarter of those were measured as diffusivities, which we multiplied by our own heat capacities. For 19 oxide and nitride films the median was 0.8 too, but that range was 0.5 to 1.6, and it predicted the changes between one laboratory's films no better than assuming none. In–Zn and In–Ga–Zn oxides read 0.45 to 0.75, and no oxide of Hf or Zr could be checked. Other temperatures are nearly unchecked, and the cold values can be much lower still, as Si₃N₄'s was at 100 K.", "cautions": ["Some of these results are doubtful; see the notes after them."], "at_300_k_w_per_m_k": 0.552, "along_x_y_and_z_at_300_k_w_per_m_k": [0.545, 0.602, 0.508], "by_temperature_w_per_m_k": {"100 K": 0.339, "150 K": 0.422, "200 K": 0.479, "250 K": 0.52, "300 K": 0.552, "400 K": 0.598, "500 K": 0.628, "600 K": 0.648}, "notes_on_the_results": {"cautions": ["In this cell, some interpolated modes away from Γ are imaginary, and are left out."]}}, "dielectric_response": {"method": "Perturbation theory in r²SCAN+rVV10 by our DFT code, on a shifted 2×2×2 mesh, with the ions' part from the harmonic modes at Γ. One soft mode can dominate that part in a cell.", "known_error": "These weren't themselves checked against measurements. In 356 oxide cells both constants were a median 2% above those of a method in VASP, whose static constant erred by about 25% against measured oxides. That one was 1.6 to 1.8 times too high for five of nine films with much La or Zr, and only 0.4 to 0.6 of the four highest measured constants, those of Nb₂O₅, SrTa₂O₆, LaLuO₃ and a bismuth borate.", "electronic_dielectric_constant": 2.18, "static_dielectric_constant": 5.84, "mean_born_charges_e": {"K": 1.18, "O": -1.54, "P": 3.25, "Si": 3.02}}, "run_times": ["r²SCAN+rVV10 relaxation, perturbation theory with a field and Allen–Feldman sums in our DFT code (102 atoms): 534 s on 16 vCPUs (AMD EPYC)."]}